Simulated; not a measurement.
{"formula": "LaPdBi", "space_group": "F-43m", "property": "the elastic constants, and the bulk, shear and Young's moduli", "method": {"name": "small strains, starting from the crystal as relaxed in LDA", "program": "our DFT code", "run_in": "LDA", "as_run": ["Our DFT code strained the relaxed crystal, in LDA."], "in_general": "The cell is strained slightly along each independent direction, its atoms are relaxed, and the elastic constants are read from the stresses, in the ground state's own method and magnetic order. The moduli are Hill's means for a dense polycrystal at 0 K. They say how a perfect crystal gives at first, and nothing of when it yields or breaks. Our DFT code, VASP or ABINIT gives the forces and stresses, and our own scripts fit the constants to them. Outside our DFT code they also relax the atoms, and they correct VASP's stress for its cutoff."}, "notes": ["Our DFT code strained the relaxed crystal, in LDA."], "structure": {"cell": {"a": 6.784}, "sites": [["La", "4a", 0, 0, 0], ["Pd", "4c", 0.25, 0.25, 0.25], ["Bi", "4b", 0.5, 0.5, 0.5]], "relaxed_in": "LDA", "starting_structure": "a calculated one from the Materials Project"}, "values": {"bulk_modulus_in_GPa": 87, "shear_modulus_in_GPa": 38, "Young's_modulus_in_GPa": 100}, "notes_on_the_results": {"notes": ["Elastic constants in GPa (atoms relaxed under strains of about 1%): C₁₁ = 154, C₁₂ = 54.1, C₄₄ = 32.2.", "A polycrystal, by Hill's mean: bulk modulus 87.4 GPa, shear modulus 38.3 GPa, Young's modulus 100 GPa, Poisson's ratio 0.31."]}, "run_times": {"this_calculation": ["Our DFT code, LDA relaxation in a fixed cell for the elastic constants, 2 runs (3 atoms, 16×16×16 k-mesh, 5 steps): 33 to 34 s each on 16 vCPUs (AMD EPYC)."]}}